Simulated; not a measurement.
{"formula": "Y3NiGe3", "space_group": "C2/m", "property": "orbital make-up of the electronic states", "method": {"name": "r²SCAN, with Löwdin's projections of the states", "program": "our DFT code", "known_error": "In our tests on 61 crystals, our DFT code and VASP agreed within 0.05 eV on a centre and 1 point on a share nine times in ten, but another choice of orbitals often changes a share by 10 to 60% of itself, and typically moves a centre by 0.1 eV, or by 0.3 for an early metal's d and 0.7 for a metal's p."}, "notes": ["Our DFT code projects the states on free atoms' orbitals, made orthogonal by Löwdin's method, and our own script averages over energy, so counts and shares are approximate.", "A shell's centre is the mean energy of the middle 80% of its filled states, over all its element's atoms, and its marks are the means around their 10% and 90% points. Its count includes its share of the bonds, so a formally empty shell has one too.", "Energies are from the Fermi level, and states are counted down to −12 eV, or −17 for Y 4d, Ge 4s and Ge 4p. A shell may have gaps between its marks, so its centre is a mean and needn't be a level. Weight in a distant band can pull a mark far out, and the centre too.", "Densities of states are of both spins, and are converged to about 5%, except beside narrow peaks and in dips. Those at the Fermi level are averaged over about 0.1 eV, so beside a steep edge they take in its tail.", "The rest of the states lies in shells that aren't named, such as most elements' outer s, or in no orbital, as between the atoms. Most metals' empty p shells aren't projected on, so their neighbours' counts and shares take in part of that weight.", "The d shell of Y is wide enough to take in part of the neighbours' states, so its weight in the filled states and at the Fermi level can be too high."], "values": {"filled_shells": {"Y 4d": {"electrons_per_atom": 2.1, "centre_eV": -2.2, "lower_mark_eV": -7.3, "upper_mark_eV": -0.2}, "Ni 3d": {"electrons_per_atom": 8.9, "centre_eV": -1.89, "lower_mark_eV": -3.0, "upper_mark_eV": -0.9}, "Ge 4s": {"electrons_per_atom": 1.4, "centre_eV": -8.74, "lower_mark_eV": -10.3, "upper_mark_eV": -5.5}, "Ge 4p": {"electrons_per_atom": 3.0, "centre_eV": -2.69, "lower_mark_eV": -5.2, "upper_mark_eV": -0.9}}, "states_at_the_fermi_level_per_eV_per_atom": 0.5, "mean_states_per_eV_per_atom_in_ranges_from_the_fermi_level": {"−1.5 to 0 eV": 0.69, "−0.3 to 0 eV": 0.67, "0 to 0.3 eV": 0.38, "0 to 1.5 eV": 0.44}, "shares_at_the_fermi_level_percent": {"Y 4d": 56, "Ge 4p": 23, "Ni 3d": 15, "Ge 4s": 1, "the rest": 5}, "states_at_the_fermi_level_per_eV_per_atom_of_its_element": {"Y 4d": 0.65, "Ni 3d": 0.54, "Ge 4s": 0.015, "Ge 4p": 0.26}}, "structure": {"cell": {"a": 10.538, "b": 4.219, "c": 13.85, "beta": 110.34}, "sites": [["Y", "4i", 0.0328, 0, 0.3831], ["Y", "4i", 0.0977, 0, 0.9211], ["Y", "4i", 0.2468, 0, 0.2297], ["Ni", "4i", 0.2528, 0, 0.6015], ["Ge", "4i", 0.3553, 0, 0.4562], ["Ge", "4i", 0.3736, 0, 0.9223], ["Ge", "4i", 0.4568, 0, 0.7613]], "relaxed_in": "r²SCAN", "starting_structure": "a calculated one from the Alexandria database"}, "ground_state": {"method": "r²SCAN", "program": "our DFT code", "energy_above_hull_meV_per_atom": 6, "magnetic_order": "none"}, "notes_on_the_results": {"notes": ["Within 1.5 eV of the Fermi level the density of states, per eV and atom and averaged over about 0.1 eV, is highest (1.19) at the lower end of that range. Within 1.5 eV of the Fermi level it is lowest (0.25) at +0.90 eV."]}, "run_times": {"this_property": ["Our DFT code, r²SCAN single point with density of states (14 atoms, 9×9×9 k-mesh, 17×17×17 k-mesh for the density of states): 3.7 min on 16 vCPUs (AMD EPYC)."]}}